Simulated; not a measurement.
{"formula": "La2MgPd4Ge3", "space_group": "P-4m2", "property": "relaxed structure and formation energy", "method": {"name": "r²SCAN", "program": "dft", "known_error": "On alloys and other crystals with few anions or none in our tests, it missed measured formation enthalpies by 0.05 eV per atom and volumes by 1.5% on average. Its competing phases and elements may have used any of our builds. Put on one zero, their energies agreed within 0.13 meV per atom in nine of ten, but about one magnetic run in fifty ended in another state."}, "notes": ["A learned potential took the relaxation's first steps, and DFT finished it. No distortion of lower symmetry was looked for, except any that an order of spins or orbitals brings, so the crystal may be unstable against one.", "The hull is built from a list of measured and predicted phases of these elements, in the same method. Most of those were relaxed by a learned potential and then loosely by DFT, which in a few left the potential's cell as it was.", "In our tests the cohesive energies of 22 transition metals missed by 0.4 eV per atom on average, and a compound carries its elements' errors in proportion.", "The states at the Fermi level are averaged over about 0.1 eV.", "A label such as Pd1 counts that element's sites, in the structure's order.", "Our list of phases has no other structure of this formula, so none was compared."], "structure": {"cell": {"a": 4.349, "c": 10.439}, "sites": [["La", "2g", 0, 0.5, 0.2573], ["Mg", "1a", 0, 0, 0], ["Pd", "1c", 0.5, 0.5, 0.5], ["Pd", "1d", 0, 0, 0.5], ["Pd", "2g", 0, 0.5, 0.8654], ["Ge", "1b", 0.5, 0.5, 0], ["Ge", "2g", 0, 0.5, 0.6275]], "relaxed_in": "r²SCAN", "before_relaxation": {"source": "a calculated one from the Alexandria database", "space_group": "P-4m2", "cell": {"a": 4.385, "c": 10.44}, "sites": [["La", "2g", 0, 0.5, 0.257], ["Mg", "1a", 0, 0, 0], ["Pd", "1c", 0.5, 0.5, 0.5], ["Pd", "1d", 0, 0, 0.5], ["Pd", "2g", 0, 0.5, 0.8651], ["Ge", "1b", 0.5, 0.5, 0], ["Ge", "2g", 0, 0.5, 0.6266]]}}, "values": {"formation_energy_eV_per_atom": -0.865, "energy_above_hull_meV_per_atom": 33, "cohesive_energy_eV_per_atom": 4.63, "band_gap_eV": 0.0, "states_at_fermi_level_per_eV_per_atom": 0.45, "unenhanced_sommerfeld_coefficient_mJ_per_K2_per_mol_of_atoms": 1.06, "density_g_per_cm3": 7.95, "volume_Å3_per_atom": 19.74, "magnetic_order": "none", "dimensions_of_bonding": 3, "is_polar": false, "nearest_neighbours_Å": {"Pd–Ge": 2.48, "Mg–Pd": 2.59, "La–Ge": 3.3}, "neighbours": {"La": "6 Ge (4 at 3.30 and 2 at 3.46 Å), 8 Pd (4 at 3.33 and 4 at 3.34 Å) and 2 Mg at 3.46 Å [1 more Ge at 3.86 Å]", "Mg": "4 Pd at 2.59 Å, 4 Ge at 3.08 Å and 4 La at 3.46 Å [distorted cuboctahedron]", "Pd1 and Pd2": "4 Ge at 2.55 Å, 4 Pd at 3.08 Å and 4 La at 3.34 Å", "Pd3": "3 Ge (1 at 2.48 and 2 at 2.59 Å), 2 Mg at 2.59 Å and 4 La at 3.33 Å", "Ge1": "4 Pd at 2.59 Å, 4 Mg at 3.08 Å and 4 La at 3.46 Å [distorted cuboctahedron]", "Ge2": "5 Pd (1 at 2.48 and 4 at 2.55 Å) and 4 La at 3.30 Å [1 more La at 3.86 Å]"}, "lowest_mixture_of_other_formulas": [{"formula": "La2Pd3Ge3", "space_group": "Pmmn", "share_of_atoms": 0.8, "formation_energy_eV_per_atom": -0.944, "structure_is_by_analogy": true}, {"formula": "MgPd", "space_group": "Pm-3m", "share_of_atoms": 0.2, "formation_energy_eV_per_atom": -0.717, "structure_is_from": "the Materials Project"}], "energy_above_that_mixture_meV_per_atom": 33}, "notes_on_the_results": {"notes": ["The formation energy is relative to double hcp La, hcp Mg, fcc Pd (ferromagnetic in r²SCAN, unlike the real metal; the moments lower that metal by about 10 meV per Pd atom) and diamond Ge.", "No lower state came from starting with parallel or opposed spins."]}, "run_times": {"relaxation_and_ground_state": ["The learned potential PET-MAD, first guess at the structure, which DFT may not use (10 atoms): 11 s on 4 vCPUs (AMD EPYC).", "r²SCAN single point, 9 runs (10 atoms): from 13 s (192 k-points, light settings) to 33 s (192 k-points, spin-polarised, light settings) on 4 vCPUs (AMD EPYC), summing to 3.3 min.", "r²SCAN single point, 3 runs (20 atoms, spin-polarised, light settings): from 18 s (98 k-points) to 45 s (128 k-points) on 16 vCPUs (AMD EPYC), summing to 86 s.", "r²SCAN relaxation (10 atoms, 196 k-points, 4 steps): 33 s on 4 vCPUs (AMD EPYC).", "r²SCAN single point with band energies (10 atoms, 256 k-points, bands at 115 k-points): 15 s on 16 vCPUs (AMD EPYC).", "Together these used 43 vCPU-minutes."]}}